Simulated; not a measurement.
{"property": "core-level binding energies and their shifts (XPS)", "surface": "bare Ta(110)", "species": "NF3 (nitrogen trifluoride), after a reaction on the surface. It is split into N (bonded to the surface's Ta) and 3 × F (bonded to the surface's Ta). Within the adsorbate 3 F–N bonds opened.", "structure_from": "r²SCAN+rVV10 in our DFT code relaxed it, after a search with a learned potential. That search was for the whole adsorbate and met this product on the way, so other products may lie lower, and the barrier to it wasn't calculated. In that functional it lies at -16.35 eV from the clean slab and the free adsorbate.", "series": ["Core levels of the products of the adsorption of fluorinating gases on bare Ta(110), changing the gas", "Core levels of the products of the adsorption of the compounds MF3 on bare Ta(110), changing the central atom M", "Core levels of the products of the adsorption of NF3 on the close-packed faces of bare metals, changing the metal"], "slab": "The slab was cut from the bulk crystal, with 4 atomic layers. The lowest 2 are held at the bulk's places. Here its cell has 64 Ta, N and 3 F in all, on 1.23 nm², which makes 0.81 of the added species per nm².", "definition": "A binding energy is the energy that takes one electron out of that atom's core shell, with the other electrons relaxed and the nuclei held, as in the main line of an X-ray photoelectron spectrum (XPS). It counts from the Fermi level. For a shift from a gas, the clean face's work function is added. A shift is this line less the other, so that a positive one is a higher binding energy. Its initial-state part is the change in the depth of the shell's Kohn–Sham level without a hole, and its final-state part is the rest, which is negative where the hole is better screened. Satellites, multiplets and vibrations are left out.", "method": "Plane-wave PAW DFT in VASP 6.6.1, in r²SCAN, RPBE and PBEsol, all on that one structure, with a cutoff of 450 eV, real-space projectors, Gaussian smearing of 0.15 eV, a shifted 3×3 mesh, and the Coulomb kernel cut off across the vacuum. The PAW files are Ta_pv, N_GW and F. Each energy is the difference of two self-consistent total energies, with and without the hole (ΔSCF). The hole is spherical and has no spin, and the rest of the core is frozen. The runs have no spin. The electron goes to the Fermi level. Our own classical correction, for a charge and its mirror image with the calculated dipole, takes out the repulsion of the hole's periodic images. Charges are Bader's, from critic2, and count the hole's own. They're only a rough guide to a shift, since a hole makes its atom's basin swell, and the border between two atoms of one element moves easily. So a species' gain of Bader electrons overstates what the hole draws from the slab, most of all where its atom is bonded to the surface. A bond here is a distance within about 0.4 Å of the sum of two covalent radii.", "scale": "The calculation gives only differences, so each functional is made to match one measured line of each element, which no shift depends on: F 1s at 694.31 eV in HF gas (as given by Beach, 1985); N 1s at 405.52 eV in NH3 gas (as given by Jana and Herbert, 2023); Ta 4f7/2 at 21.6 eV from the Fermi level in tantalum (as given by the X-Ray Data Booklet).", "known_errors": "Our lab check was on faces of metals, clean and with atoms or small molecules. r²SCAN missed 19 measured shifts of the substrate's own top atoms by 0.07 eV on average, or 20% of their mean size (RPBE by 0.06 eV and PBEsol by 0.06 eV), and by 0.1 at most, and had the right sign in 15 of the 15 of 0.2 eV or more. It missed 34 binding energies by 0.20 eV on average, or 0.05% (RPBE by 0.26 eV and PBEsol by 0.27 eV), and by 0.7 at most. In a change of those from one species or surface to another it missed by 0.29 eV, or 23% of the changes' mean size. That met our own marks. It had no case like this one, with such a species on this sort of substrate, so these values' errors may be larger. On the molecules by which we chose the PAW files, r²SCAN's shifts differed on average from those of all-electron PySCF, whose whole core relaxes, by 0.03 eV for F (3%; 8 molecules; 0.01 eV in the final-state part alone), 0.04 eV for N (1%; 8 molecules; 0.02 eV in the final-state part alone) and 0.19 eV for Ta (6%; 3 molecules; 0.07 eV in the final-state part alone). In tests on Al, Cu or Ru, a line moved by 0.02 eV on average and 0.07 at most with the holes twice as far apart, at the same coverage (6 holes, in PBEsol); by 0.01 eV on average and 0.02 at most with a finer k-mesh (6 holes, in PBEsol); by 0.04 eV on average and 0.14 at most with a cutoff of 600 eV and exact projectors (6 holes, in r²SCAN). At the top of a tall species the holes' distance moved one by 0.11 eV. No thicker slab of a metal was tested. No shift of a surface species from a free molecule was checked against measurements, and such a one also has the error of the face's vacuum level. The lines are for this coverage, and include the field of the species in the other cells. In three PBEsol tests outside metals, a quarter of the coverage moved a line by 0.14 to 0.37 eV, or 14 to 27% of the species' change to the vacuum level. A line also depends on its structure: bonds 0.02 Å shorter moved one molecule's Hf 4f by 0.22 eV.", "not_calculated": "The lines of 1 further sort of atom in or beside the species.", "substrate": {"about": "Its own lines are of a hole in a supercell of 64 atoms of the bulk crystal, at the slab's calculated lattice. The scales' crystals have lattices of their own, so even a pure metal's line can differ a little from the one that sets its scale.", "binding_energy_eV": {"Ta 4f7/2": {"r²SCAN": 21.57, "RPBE": 21.57, "PBEsol": 21.57}}, "clean_face's_work_function_eV": {"r²SCAN": 4.89, "RPBE": 4.66, "PBEsol": 4.88}, "work_function_with_the_species_in_r²SCAN_eV": 4.62}, "lines": [{"line": "F 1s", "atom": "F1", "which_is": "F, bonded to 3 Ta of the surface", "atoms_like_it_with_itself": 2, "bond_lengths_ang": {"surface Ta": [2.17, 2.2, 2.22]}, "height_over_the_clean_face's_outermost_heavy_atom_ang": 1.4, "binding_energy_eV": {"r²SCAN": 685.69, "RPBE": 685.63, "PBEsol": 685.76}, "shifts": [{"from": "free NF3's F bonded to N", "eV": {"r²SCAN": -4.21, "RPBE": -4.3, "PBEsol": -4.13}, "initial-state_part_in_r²SCAN_eV": -0.62, "final-state_part_in_r²SCAN_eV": -3.59}], "in_r²SCAN": {"bader_charge_without_and_with_the_hole_e": [-0.77, -0.09], "species'_gain_of_bader_electrons_with_the_hole": 0.32, "range_of_the_like_atoms'_initial-state_shifts_from_this_one_eV": [0.0, 0.08], "correction_for_the_hole's_images_already_included_eV": 0.0}}, {"line": "N 1s", "atom": "N2", "which_is": "N, bonded to 5 Ta of the surface", "atoms_like_it_with_itself": 1, "bond_lengths_ang": {"surface Ta": [1.98, 1.98, 2.26, 2.27, 2.34]}, "height_over_the_clean_face's_outermost_heavy_atom_ang": 0.2, "binding_energy_eV": {"r²SCAN": 397.3, "RPBE": 397.39, "PBEsol": 397.59}, "shifts": [{"from": "free NF3's N bonded to 3 F", "eV": {"r²SCAN": -12.02, "RPBE": -11.84, "PBEsol": -11.66}, "initial-state_part_in_r²SCAN_eV": -6.79, "final-state_part_in_r²SCAN_eV": -5.23}], "in_r²SCAN": {"bader_charge_without_and_with_the_hole_e": [-1.7, -1.4], "species'_gain_of_bader_electrons_with_the_hole": 0.7, "correction_for_the_hole's_images_already_included_eV": 0.0}}, {"line": "F 1s", "atom": "F3", "which_is": "F, bonded to 2 Ta of the surface", "atoms_like_it_with_itself": 1, "bond_lengths_ang": {"surface Ta": [2.09, 2.14]}, "height_over_the_clean_face's_outermost_heavy_atom_ang": 1.7, "binding_energy_eV": {"r²SCAN": 684.75, "RPBE": 684.73, "PBEsol": 684.82}, "shifts": [{"from": "free NF3's F bonded to N", "eV": {"r²SCAN": -5.16, "RPBE": -5.21, "PBEsol": -5.07}, "initial-state_part_in_r²SCAN_eV": -1.54, "final-state_part_in_r²SCAN_eV": -3.62}], "in_r²SCAN": {"bader_charge_without_and_with_the_hole_e": [-0.76, -0.07], "species'_gain_of_bader_electrons_with_the_hole": 0.33, "correction_for_the_hole's_images_already_included_eV": 0.0}}, {"line": "Ta 4f7/2", "atom": "Ta4", "which_is": "surface Ta bonded to 10 Ta, and to N and 2 F of the species", "atoms_like_it_with_itself": 1, "bond_lengths_ang": {"Ta": "2.79 to 3.96", "species N": [1.98], "species F": [2.14, 2.17]}, "height_over_the_clean_face's_outermost_heavy_atom_ang": 0.2, "binding_energy_eV": {"r²SCAN": 22.77, "RPBE": 22.68, "PBEsol": 22.67}, "shifts": [{"from": "the substrate's own line", "eV": {"r²SCAN": 1.21, "RPBE": 1.12, "PBEsol": 1.1}, "initial-state_part_in_r²SCAN_eV": 1.23, "final-state_part_in_r²SCAN_eV": -0.02}], "in_r²SCAN": {"bader_charge_without_and_with_the_hole_e": [0.91, 0.34], "correction_for_the_hole's_images_already_included_eV": 0.0}}, {"line": "Ta 4f7/2", "atom": "Ta5", "which_is": "surface Ta bonded to 10 Ta, and to N and F of the species", "atoms_like_it_with_itself": 1, "bond_lengths_ang": {"Ta": "2.76 to 3.96", "species N": [1.98], "species F": [2.12]}, "height_over_the_clean_face's_outermost_heavy_atom_ang": 0.2, "binding_energy_eV": {"r²SCAN": 22.47, "RPBE": 22.39, "PBEsol": 22.38}, "shifts": [{"from": "the substrate's own line", "eV": {"r²SCAN": 0.91, "RPBE": 0.83, "PBEsol": 0.82}, "initial-state_part_in_r²SCAN_eV": 0.94, "final-state_part_in_r²SCAN_eV": -0.03}], "in_r²SCAN": {"bader_charge_without_and_with_the_hole_e": [0.61, 0.04], "correction_for_the_hole's_images_already_included_eV": 0.0}}, {"line": "Ta 4f7/2", "atom": "Ta6", "which_is": "surface Ta bonded to 14 Ta, and to N of the species", "atoms_like_it_with_itself": 1, "bond_lengths_ang": {"Ta": "2.84 to 3.36", "species N": [2.34]}, "height_over_the_clean_face's_outermost_heavy_atom_ang": -2.2, "binding_energy_eV": {"r²SCAN": 22.04, "RPBE": 22.01, "PBEsol": 22.0}, "shifts": [{"from": "the substrate's own line", "eV": {"r²SCAN": 0.48, "RPBE": 0.44, "PBEsol": 0.43}, "initial-state_part_in_r²SCAN_eV": 0.48, "final-state_part_in_r²SCAN_eV": 0.0}], "in_r²SCAN": {"bader_charge_without_and_with_the_hole_e": [0.34, -0.53], "correction_for_the_hole's_images_already_included_eV": 0.0}}, {"line": "Ta 4f7/2", "atom": "Ta7", "which_is": "surface Ta bonded to 10 Ta, and to F of the species", "atoms_like_it_with_itself": 5, "bond_lengths_ang": {"Ta": "2.75 to 3.44", "species F": [2.09]}, "height_over_the_clean_face's_outermost_heavy_atom_ang": 0.1, "binding_energy_eV": {"r²SCAN": 22.26, "RPBE": 22.22, "PBEsol": 22.22}, "shifts": [{"from": "the substrate's own line", "eV": {"r²SCAN": 0.69, "RPBE": 0.65, "PBEsol": 0.65}, "initial-state_part_in_r²SCAN_eV": 0.8, "final-state_part_in_r²SCAN_eV": -0.11}], "in_r²SCAN": {"bader_charge_without_and_with_the_hole_e": [0.27, -0.42], "range_of_the_like_atoms'_initial-state_shifts_from_this_one_eV": [-0.25, 0.06], "correction_for_the_hole's_images_already_included_eV": 0.0}}], "agreement_of_the_functionals": {"shifts_whose_sign_they_agree_on": 7, "shifts_whose_sign_they_disagree_on": 0, "their_mean_span": "0.14 eV, or 4% of the shifts' mean size"}, "clean_face's_top_atoms'_binding_energies_in_r²SCAN_eV": ["Ta bonded to 10 Ta, 0.0 Å deep: 21.91", "Ta bonded to 14 Ta, 2.2 Å deep: 21.58"], "structure": {"about": "In Å, with z along the outward normal. The atoms with lines are numbered, and the rest of the species and the slab's nearest atoms follow.", "cell_ang": [[11.41, 0.0, 0.0], [-3.803, 10.757, 0.0], [0.0, 0.0, 19.0]], "atoms": ["F1 0.00 0.00 0.00", "N2 -2.73 -2.47 -1.26", "F3 -2.45 0.40 0.25", "Ta4 -1.57 -0.87 -1.22", "Ta5 -3.88 -4.09 -1.25", "Ta6 -2.72 -2.45 -3.60", "Ta7 -2.77 1.72 -1.34", "F -5.38 -4.86 0.03", "Ta 0.28 1.69 -1.38", "Ta 1.22 -1.19 -1.42", "Ta -6.67 -3.77 -1.43", "Ta -5.65 -6.62 -1.37", "Ta -0.89 -3.76 -1.46", "Ta -4.60 -1.19 -1.49", "Ta -3.70 4.31 -1.39", "Ta -4.66 -5.19 -3.65", "Ta -2.65 -6.58 -1.46", "Ta -0.78 0.27 -3.64", "Ta -5.57 1.56 -1.41", "Ta -1.80 -5.14 -3.67", "Ta -1.77 2.94 -3.70", "Ta -3.62 0.24 -3.62", "Ta 0.14 -2.44 -3.66", "Ta -5.58 -2.49 -3.66", "Ta -3.67 -3.80 -5.98", "Ta -1.77 -1.11 -5.98", "Ta -0.93 4.26 -1.46", "Ta -4.62 2.92 -3.66", "Ta -4.62 -1.11 -5.98", "Ta -0.82 -3.80 -5.98"]}, "run_times": ["the ground state of a slab in VASP, in PBEsol and then RPBE and then r²SCAN (68 atoms): 2,562 s on 16 vCPUs (AMD EPYC).", "a core hole of a slab in VASP, in PBEsol and then RPBE and then r²SCAN, 7 runs (68 atoms): 1,551 to 2,940 s each on 16 vCPUs (AMD EPYC, Intel Xeon)."]}